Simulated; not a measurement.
{"material": "amorphous SiO₂/largely crystalline HfO₂ with an oxide layer of 75% Li and 25% Mo", "family": "dipole layers between amorphous silica and largely crystalline hafnia", "design": {"dopant": "Mo", "codopant": "Li", "share": 75}, "added_cations_1e14_per_cm2": {"Li": 5.44, "Mo": 1.81}, "method": "Learned potentials made this structure. NEP89 quenched the two films, and PET-MAD relaxed them, and then, with every mass set to 25 u, melted the middle of the stack at 5000 K, held it at 3200 K for 4.5 ps, cooled it to 1400 K in 9 ps and then to 100 K, and relaxed it. r²SCAN at 500 eV (PAW, Γ point, dipole correction) then relaxed it for up to 12 steps, towards 0.12 eV/Å. Atoms tagged 0 stayed where the potentials put them, and those tagged 2 moved as one body. The undoped stacks' and crystalline oxides' values were calculated beforehand in the DFT code, with the same PAW files. A threshold shift is the vacuum step of a blank, which is the same stack with a layer of HfO₂, less this stack's.", "check_against_measurements": "This method missed its check: for six elements, differences between mean shifts were 0.32 V off, where 0.25 was allowed and predicting no change gives 0.44. That supports a large change's direction, and not its size. The other quantities are unchecked. No measured shift was compared for Li. No measured shift was compared for Mo.", "limits": "There is no silicon channel, gate metal or fixed charge, and the layer was put at the interface by hand. The potentials have no explicit long-range electrostatics. PET-MAD's energies favour large dipoles more than r²SCAN's do, so it probably exaggerates differences between layers. The slab's free faces can set its gap. The melt's height is fixed by an assumed volume for each oxide, which the added thickness mostly repeats.", "note": "This is one small glass. Its step scatters from glass to glass by 0.6 to 1.2 V, depending on the layer, so only the mean of many is a prediction. A state's shares are as the DFT code divides it among the atoms, and another division would give other shares.", "zero_of_the_shifts": "The blank only adds HfO₂ to HfO₂, which should shift nothing, yet its vacuum step lies 0.26 ± 0.05 V from that of the stack with no layer, for an unknown cause. So the zero of these shifts is unsure by about that much, and those from the blank were mostly more negative than the measured ones.", "threshold_shift_of_all_cells_V": {"mean": -0.818, "standard_error": 0.082, "cells": 128, "mean_from_the_stack_with_no_layer": -0.553}, "r2SCAN": {"vacuum_step_hafnia_less_silica_eV": -1.419, "slab_gap_eV": 3.154, "highest_filled_state_shares": {"O": 0.92, "Si": 0.05, "Hf": 0.0, "Li": 0.03, "Mo": 0.0}, "lowest_empty_state_shares": {"O": 0.38, "Si": 0.0, "Hf": 0.04, "Li": 0.01, "Mo": 0.57}, "threshold_shift_V": -0.405, "largest_force_left_eV_per_angstrom": 1.575, "dopants": {"Li": {"effective_coordination_number": 3.11, "oxygen_bond_angstrom": 1.984, "share_of_its_oxygens_on_Si": 0.37, "share_of_its_oxygens_on_Hf": 0.63}, "Mo": {"effective_coordination_number": 4.02, "oxygen_bond_angstrom": 1.798, "share_of_its_oxygens_on_Si": 0.11, "share_of_its_oxygens_on_Hf": 0.56}}, "Si_O_Si_bridges": 43, "oxygens_on_one_Si": 10, "O_O_bonds": 0}, "structure_from_the_learned_potentials": {"cell_angstrom": [10.5, 10.5, 28.0], "elements": "O Si O O O O O O Si Si O O O Si O O O Si O O Si O O O Si Si O Si Si Si Si O O O O O O Si Si O Si O Si O O O O O Si Si O O O Si O O O Si O O Si O Si O O Si Si O O O O O Hf O O O Hf O O O O O O O O O Hf O Hf O O O O O O O Hf O O O O O Hf O Hf O O O Hf O Hf Hf Hf O O O Hf O Hf Hf O O O Hf Hf O Hf O Hf O O Hf O O O Hf O Hf Hf Hf O Hf O O Li Li Mo Li O O O Li O O O O O O Li Li Mo", "tags": "11000011000111110101000110110001100010001001010111000100100101010110100021211122221122221212212211122111121222221212111121122122212211111212211111111111111111111", "positions_angstrom": [[0.043, 3.993, 12.036], [0.746, 1.148, 9.247], [7.84, 9.416, 5.692], [8.157, 5.403, 7.482], [1.144, 0.239, 5.939], [3.814, 4.537, 5.68], [6.809, 8.589, 10.171], [6.276, 4.48, 14.474], [5.002, 1.686, 6.215], [2.759, 5.348, 6.642], [5.724, 2.92, 5.469], [8.574, 5.618, 15.145], [6.784, 0.899, 9.727], [7.443, 5.519, 13.972], [8.149, 4.99, 12.561], [4.719, 10.09, 10.383], [7.448, 3.324, 8.99], [9.448, 5.125, 11.572], [1.737, 1.59, 8.061], [4.663, 1.57, 12.301], [8.158, 5.497, 5.854], [0.932, 2.723, 5.741], [3.029, 6.828, 6.061], [9.13, 5.003, 9.951], [9.92, 8.203, 11.711], [9.995, 9.21, 8.745], [9.761, 8.502, 10.141], [0.95, 2.741, 11.531], [6.322, 9.556, 6.258], [4.019, 7.942, 6.676], [8.679, 4.283, 8.532], [5.552, 5.896, 9.886], [10.086, 6.596, 11.846], [1.177, 5.092, 6.541], [6.14, 9.698, 7.876], [0.122, 8.522, 5.696], [9.204, 2.378, 15.332], [4.744, 5.787, 8.538], [5.435, 4.437, 5.923], [9.903, 0.354, 8.794], [4.161, 2.947, 11.532], [5.652, 0.36, 5.598], [0.051, 3.935, 6.319], [6.756, 6.973, 13.705], [9.838, 3.474, 7.714], [5.058, 2.955, 10.174], [8.956, 8.503, 7.732], [1.54, 0.146, 10.258], [1.479, 10.43, 11.87], [6.182, 2.303, 9.151], [4.578, 7.365, 8.113], [5.369, 8.294, 5.845], [9.338, 4.465, 5.365], [4.486, 10.456, 11.948], [8.583, 6.984, 5.454], [2.973, 9.179, 6.586], [0.283, 2.439, 10.085], [1.333, 9.26, 6.543], [5.412, 1.902, 7.76], [2.545, 2.975, 11.255], [9.041, 8.372, 6.11], [8.675, 8.699, 12.586], [1.845, 1.586, 6.441], [2.968, 10.145, 12.398], [5.596, 4.886, 7.485], [5.577, 3.639, 15.682], [6.157, 9.881, 9.528], [3.397, 1.702, 6.032], [0.674, 9.081, 12.24], [3.217, 5.222, 8.225], [0.969, 8.95, 8.1], [6.674, 5.241, 5.225], [6.74, 7.714, 22.349], [1.784, 0.615, 16.943], [0.196, 5.976, 22.722], [4.461, 7.892, 17.135], [7.166, 8.936, 13.752], [1.614, 2.336, 18.756], [2.638, 9.472, 22.77], [5.443, 9.463, 22.719], [2.956, 4.216, 20.946], [0.237, 4.227, 20.759], [4.285, 9.513, 19.164], [6.909, 2.254, 18.804], [2.638, 5.966, 22.764], [8.212, 0.717, 20.958], [6.738, 0.715, 22.346], [7.884, 9.468, 22.775], [0.764, 4.216, 18.663], [0.243, 0.719, 20.762], [9.871, 7.67, 17.017], [0.188, 2.479, 22.713], [2.962, 0.717, 20.954], [1.994, 7.765, 17.049], [5.493, 7.709, 20.761], [8.215, 7.722, 20.965], [3.034, 9.469, 17.503], [7.602, 4.5, 18.007], [4.226, 2.792, 15.35], [5.486, 4.213, 20.753], [2.632, 2.471, 22.764], [5.083, 4.639, 16.908], [5.664, 0.695, 18.664], [9.147, 0.671, 17.157], [3.036, 2.252, 17.207], [0.245, 7.733, 20.77], [5.462, 9.694, 12.985], [8.209, 4.223, 20.953], [4.077, 5.966, 21.236], [7.879, 2.468, 22.764], [9.327, 5.972, 21.249], [1.489, 4.22, 22.342], [3.268, 6.087, 17.306], [5.492, 0.71, 20.758], [1.642, 9.513, 18.93], [5.441, 5.959, 22.714], [5.744, 7.898, 18.643], [7.635, 0.604, 13.926], [0.537, 7.729, 18.65], [8.747, 6.014, 17.173], [5.437, 2.467, 22.711], [1.629, 3.954, 14.221], [6.783, 9.631, 18.444], [1.494, 7.722, 22.352], [1.489, 0.72, 22.347], [4.598, 5.936, 19.035], [4.078, 9.467, 21.241], [7.884, 5.964, 22.773], [9.322, 2.472, 21.239], [7.206, 7.064, 17.727], [0.194, 9.48, 22.733], [4.073, 2.467, 21.235], [4.323, 2.554, 18.9], [10.0, 4.2, 17.077], [9.663, 9.436, 19.146], [8.454, 2.736, 17.387], [2.354, 4.19, 17.203], [6.734, 4.216, 22.341], [0.31, 0.631, 18.605], [9.331, 9.472, 21.253], [2.963, 7.719, 20.957], [5.807, 4.078, 18.714], [1.788, 6.012, 18.824], [9.723, 5.996, 19.078], [10.02, 8.473, 15.361], [5.72, 7.274, 11.063], [8.952, 0.584, 15.172], [8.406, 9.152, 17.625], [4.302, 4.162, 12.606], [0.859, 1.36, 12.426], [8.097, 9.258, 15.524], [7.126, 7.099, 9.114], [6.673, 2.574, 16.234], [4.369, 0.587, 17.102], [10.389, 10.346, 14.629], [2.311, 6.16, 12.736], [3.44, 5.871, 15.218], [9.622, 2.444, 19.082], [5.467, 1.404, 14.207], [10.323, 3.962, 15.061], [2.959, 4.97, 13.742]]}, "structure_after_r2SCAN": {"cell_angstrom": [10.5, 10.5, 28.0], "elements": "O Si O O O O O O Si Si O O O Si O O O Si O O Si O O O Si Si O Si Si Si Si O O O O O O Si Si O Si O Si O O O O O Si Si O O O Si O O O Si O O Si O Si O O Si Si O O O O O Hf O O O Hf O O O O O O O O O Hf O Hf O O O O O O O Hf O O O O O Hf O Hf O O O Hf O Hf Hf Hf O O O Hf O Hf Hf O O O Hf Hf O Hf O Hf O O Hf O O O Hf O Hf Hf Hf O Hf O O Li Li Mo Li O O O Li O O O O O O Li Li Mo", "tags": "11000011000111110101000110110001100010001001010111000100100101010110100021211122221122221212212211122111121222221212111121122122212211111212211111111111111111111", "positions_angstrom": [[0.11, 3.954, 12.036], [0.766, 1.132, 9.242], [7.84, 9.416, 5.692], [8.157, 5.403, 7.482], [1.144, 0.239, 5.939], [3.814, 4.537, 5.68], [6.836, 8.594, 10.255], [6.774, 4.552, 14.067], [5.002, 1.686, 6.215], [2.759, 5.348, 6.642], [5.724, 2.92, 5.469], [9.114, 5.706, 14.754], [6.825, 0.891, 9.713], [7.828, 5.767, 13.753], [8.363, 5.437, 12.229], [4.788, 10.061, 10.401], [7.448, 3.324, 8.99], [9.747, 5.208, 11.403], [1.737, 1.59, 8.061], [4.744, 1.693, 12.215], [8.158, 5.497, 5.854], [0.932, 2.723, 5.741], [3.029, 6.828, 6.061], [9.281, 5.036, 9.845], [10.292, 8.113, 11.637], [9.995, 9.21, 8.745], [9.796, 8.559, 10.165], [1.067, 2.769, 11.467], [6.322, 9.556, 6.258], [4.019, 7.942, 6.676], [8.679, 4.283, 8.532], [5.44, 5.922, 9.94], [10.697, 6.531, 11.544], [1.177, 5.092, 6.541], [6.14, 9.698, 7.876], [0.122, 8.522, 5.696], [9.718, 2.521, 14.835], [4.744, 5.787, 8.538], [5.435, 4.437, 5.923], [9.903, 0.354, 8.794], [4.251, 3.039, 11.412], [5.652, 0.36, 5.598], [0.051, 3.935, 6.319], [7.035, 7.2, 13.853], [9.838, 3.474, 7.714], [5.072, 2.977, 10.044], [8.956, 8.503, 7.732], [1.659, 0.189, 10.234], [1.703, 10.478, 11.847], [6.214, 2.279, 9.114], [4.578, 7.365, 8.113], [5.369, 8.294, 5.845], [9.338, 4.465, 5.365], [4.68, 10.565, 11.941], [8.583, 6.984, 5.454], [2.973, 9.179, 6.586], [0.333, 2.436, 10.074], [1.333, 9.26, 6.543], [5.412, 1.902, 7.76], [2.632, 3.106, 11.192], [9.041, 8.372, 6.11], [9.139, 8.327, 12.733], [1.845, 1.586, 6.441], [3.177, 10.234, 12.445], [5.596, 4.886, 7.485], [6.119, 3.75, 15.295], [6.23, 9.858, 9.521], [3.397, 1.702, 6.032], [1.003, 9.05, 12.131], [3.217, 5.222, 8.225], [0.969, 8.95, 8.1], [6.674, 5.241, 5.225], [7.592, 7.892, 21.854], [2.522, 0.809, 16.498], [1.048, 6.154, 22.227], [5.221, 8.065, 16.681], [7.535, 9.113, 13.573], [2.377, 2.525, 18.35], [3.49, 9.65, 22.274], [6.295, 9.641, 22.223], [3.808, 4.394, 20.45], [1.089, 4.405, 20.264], [5.081, 9.731, 18.66], [7.725, 2.415, 18.431], [3.491, 6.144, 22.268], [9.064, 0.895, 20.463], [7.59, 0.893, 21.85], [8.736, 9.646, 22.28], [1.5, 4.404, 18.158], [1.095, 0.896, 20.267], [10.605, 7.849, 16.493], [1.04, 2.657, 22.218], [3.814, 0.895, 20.459], [2.756, 7.941, 16.581], [6.345, 7.886, 20.265], [9.067, 7.899, 20.469], [3.801, 9.64, 17.023], [8.362, 4.691, 17.58], [4.752, 2.941, 14.996], [6.338, 4.391, 20.258], [3.484, 2.649, 22.269], [5.698, 4.829, 16.473], [6.47, 0.881, 18.136], [9.885, 0.896, 16.727], [3.751, 2.425, 16.849], [1.097, 7.911, 20.274], [5.753, 9.996, 13.019], [9.061, 4.401, 20.457], [4.929, 6.144, 20.741], [8.732, 2.646, 22.269], [10.179, 6.149, 20.753], [2.341, 4.398, 21.847], [4.027, 6.26, 16.886], [6.344, 0.888, 20.262], [2.43, 9.692, 18.447], [6.294, 6.137, 22.219], [6.517, 8.087, 18.16], [8.555, 0.541, 13.23], [1.313, 7.921, 18.132], [9.494, 6.187, 16.734], [6.289, 2.644, 22.216], [1.921, 5.206, 13.563], [7.57, 9.81, 17.997], [2.346, 7.899, 21.857], [2.341, 0.898, 21.852], [5.397, 6.124, 18.573], [4.93, 9.645, 20.746], [8.736, 6.142, 22.278], [10.174, 2.65, 20.744], [7.966, 7.255, 17.243], [1.046, 9.657, 22.238], [4.925, 2.645, 20.739], [5.111, 2.682, 18.445], [10.724, 4.36, 16.55], [10.467, 9.602, 18.644], [9.192, 2.897, 16.948], [3.054, 4.365, 16.738], [7.586, 4.394, 21.846], [1.07, 0.812, 18.112], [10.183, 9.65, 20.758], [3.815, 7.897, 20.462], [6.575, 4.223, 18.206], [2.565, 6.197, 18.364], [10.519, 6.166, 18.575], [10.53, 8.6, 14.809], [4.945, 7.541, 10.786], [9.576, 0.719, 14.689], [9.163, 9.351, 17.174], [4.548, 4.294, 12.378], [1.074, 1.412, 12.387], [8.496, 9.635, 15.253], [7.123, 6.839, 9.705], [7.193, 2.778, 16.026], [5.129, 0.736, 16.534], [11.067, 10.412, 14.414], [3.614, 7.05, 12.089], [4.213, 6.222, 14.759], [10.428, 2.667, 18.585], [5.202, 1.29, 14.227], [10.706, 4.349, 14.497], [3.557, 5.69, 13.204]]}, "run_times": ["melt and quench of 2 cells with the learned potential PET-MAD, 64 runs (161 atoms): 2,026 to 5,312 s each on 4 vCPUs (AMD EPYC, Intel Xeon).", "r²SCAN relaxation, 128 runs (161 atoms): 101 to 1,311 s each on 16 vCPUs (AMD EPYC, Intel Xeon).", "HSE06 single point, 4 runs (161 atoms): 416 to 1,036 s each on 16 vCPUs (AMD EPYC, Intel Xeon)."]}